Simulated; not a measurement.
{"formula": "PuSn2", "space_group": "I4_1/amd", "property": "altermagnetism and spin splitting", "method": {"name": "r²SCAN", "program": "dft", "known_error": "Its classing of a given order agreed with a second analysis for all 137 antiferromagnets in our tests, so it is as sure as the calculated order and structure."}, "notes": ["These values belong to the calculated collinear order, which may well not be the real one, and another order would have others.", "The values leave out spin–orbit coupling.", "The remaining notes are on the crystal's structure and ground state.", "A partly filled 5f shell has several states in r²SCAN, and a calculation can end in one that is up to 0.1 eV per atom above the lowest, with another gap and another ranking of the magnetic orders. In our tests, r²SCAN's volumes for metals with moments on plutonium ran from 6% too small to 10% too large.", "The moments on plutonium are the spins alone, without the orbital moment, which opposes the spin and is usually as large or larger. The real moments on plutonium, and their order, may be quite different, and in many such metals they vanish. With five 5f electrons plutonium's real moment is about 1 μB at most, and with six it is zero, so a larger spin here doesn't mean a larger real moment.", "DFT can miss strong correlation in the 5f bands of plutonium, so the real states at the Fermi level may be quite different.", "r²SCAN can give a metal moments that are too large, or that the real one lacks, and can choose the wrong order."], "caution": "The crystal's structure or ground state is in some doubt; see the notes after the results.", "values": {"is_altermagnet": false, "largest_spin_moment_within_a_sphere_μB": 5.16, "best_other_order_less_best_altermagnet_meV_per_magnetic_atom": -31}, "structure": {"origin_choice": 2, "cell": {"a": 4.613, "c": 29.579}, "sites": [["Pu", "8e", 0, 0.25, 0.2995], ["Sn", "8e", 0, 0.25, 0.1236], ["Sn", "8e", 0, 0.25, 0.7879]], "relaxed_in": "r²SCAN", "starting_structure": "a calculated one from the Materials Project"}, "ground_state": {"method": "r²SCAN", "program": "dft", "energy_above_hull_meV_per_atom": 10, "magnetic_order": "antiferromagnetic"}, "notes_on_the_results": {"notes": ["In the calculated order, spins are opposed in 1/4 of the Pu–Pu pairs at 3.73 Å and in none at 4.47 Å. The real crystal's pattern can be another.", "It isn't an altermagnet, since a translation takes one spin's atoms to the other's, which makes the two spins' bands the same at every k-point. Of the orders that were searched, the best altermagnet lies 31 meV per Pu higher. That compares the best order of each sort on the structure and k-points of the search's rougher runs, and so leaves out what each gains by relaxing.", "The remaining notes are on the crystal's structure and ground state.", "In its magnetic order, a distortion strains the crystal by up to 0.5% and shifts atoms by up to 0.03 Å, which is averaged out in the structure that is given."]}}